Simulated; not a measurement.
{"subject": "A step of wet etching: the Si–Ge bond of SiH₂(GeH₃)–GeH₃, attacked in water by HF₂⁻, with 6 further water molecules", "context": "The cluster is a free molecule that stands for one site of SiGe, with no lattice to hold it. The etchant is met in buffered and dilute HF. Clusters and etchants are crossed systematically, so this needn't be a workable etch, and one step's rate isn't a film's etch rate.", "cluster_smiles": "[GeH3][SiH2:1][GeH3:2]", "etchant_smiles": "[F-:3].F", "numbered_atoms": "1 is the centre, 2 leaves it, and 3 or an atom like it attacks. Protons on N, O, S and halogens are free to move, so the names are of the starting forms.", "total_charge": -1, "method": {"search": "A learned potential (OrbMol-v2), with a correction for the solvent that we fitted to DFT, searched at random for the complexes, intermediates and saddles, with protons passing directly or by way of the other molecules. It kept only paths on which the named etchant breaks the named bond, though a water may bind the centre too, and which leave the cluster's other bonds whole. So an attack by another of the molecules, on another bond or on a capping group may be faster. Most of that search ran on a quicker network that we taught to copy the potential, which then refined the lowest. All structures are closed shells, so no path by way of radicals, or of the solid's own electrons and holes, was searched.", "structures_and_vibrations": "B3LYP-D4 in PySCF, in a C-PCM continuum of water with SMD's radii (but at least 2 Å for metals), then converged the lowest candidates, followed each saddle downhill to both its ends by relaxations in short steps, and gave the vibrations, by differences of its forces. Its basis is def2-SVP on H to F, and def2-TZVP on heavier atoms without the main groups' f functions, with diffuse functions on N, chalcogens and halogens. Every structure, vibration and energy here is from DFT or beyond. ", "energies": "Final energies are single points by PySCF, in the def2-TZVPD basis with density fitting, in SMD's continuum of water at 25 °C, with SMD18's radii for Br and I and at least 2 Å for each metal. Elements past Kr have def2's scalar-relativistic core potentials, and there is no other relativity, no spin–orbit coupling and no counterpoise correction. The second continuum is C-PCM, with 1.2 times the van der Waals radii (1.32 Å for H, and at least 2.4 Å for metals) and no surface tensions. The values in a vacuum are on the same structures. There most ions with two or more negative charges don't bind their last electrons, which only the basis holds in. CCSD(T) is a composite estimate of its basis limit in a vacuum, with ωB97M-V's solvation energy added: Hartree–Fock in quadruple zeta, MP2's correlation extrapolated from triple and quadruple zeta (both by PySCF), and Psi4's DLPNO-CCSD(T) less its local MP2 in triple zeta, with its normal cut-offs, but for a tight one on pairs and looser ones on triples. The bases are jun-cc-pV(n+d)Z for H, B to F and Al to Cl, cc-pwCVnZ for the d block, and aug-cc-pwCVnZ less its highest diffuse shell for the heavier p block, with core potentials from Cu on. The d block's outer cores and the heavier p block's d shells are correlated, and other cores are frozen. On 14 small reactions of ours, the local approximation was 0.014 eV (0.6% of their mean size) from canonical CCSD(T) on average, and at most 0.04 eV (3%), and bound every complex a little too weakly.", "charges_and_bond_orders": "Charges, Wiberg's bond orders (both in intrinsic atomic orbitals) and frontier levels are ωB97M-V's in SMD. Atoms are numbered by their lines in that point's own structure, and angles are in degrees.", "free_energies": "A free energy adds to each method's energy the zero-point and thermal terms of a rigid rotor and harmonic oscillator, with Grimme's free-rotor entropy for soft modes, at 1 mol/L. Each state is the lowest arrangement that was found for it, with no symmetry number or entropy of conformers, so values are for one bond. Changes of conformer and of hydrogen bonds, the moves of protons away from an intermediate's centre or within the reactants' and products' complexes, and a metal's uptake of water are all taken to be fast.", "barriers_and_rates": "The barrier is the largest rise in free energy along the path, from the separate reactants, their complex, or any intermediate that is reached before that rise's top. B3LYP-D4, with estimated thermal terms, judges which minima off the path are so reached. But where such a minimum seemed deep enough to raise the barrier, and its way in lay within about 30 kJ/mol of that top, ωB97M-V at 25 °C settles it for all methods. Every method's barrier is along the path that is lowest by ωB97M-V, which needn't be its own lowest. Rates are Eyring's, with no tunnelling or recrossing. The continuum is that of pure water at 25 °C at every temperature, which is a rough stand-in for a hot or concentrated bath, and its own entropy is counted in the energy. Bringing molecules together costs a gas's entropy here, so a barrier from the separate reactants probably grows too fast with temperature, by roughly 15 kJ/mol in 100 K, and these rates give no reliable activation energy."}, "known_errors": "These calculations missed their check against measurements, in every method. On 31 measured rates of molecules in water, ωB97M-V's barriers are 13 kJ/mol (17%) off on average, which is over a hundredfold in rate. It orders 49 of 53 clearly different pairs of molecules' rates rightly, but its differences are about as far off as the measured ones are large. Against 19 etch rates of Si, Ge and their compounds, each taken as one site's barrier, it's 27 kJ/mol (30%) off, and orders only 16 of 21 clear pairs rightly, so it doesn't predict selectivities. Its 22 activation energies are 30 kJ/mol (51%) too low on average. No molecule tested an oxidation, fluoride's attack on Si, or any bond of Si or Ge but Si–O, and nothing tested HfO₂, ZrO₂, a low-k film or any III–V compound but AlN. For bonds of Ge, ωB97M-V rightly makes SiGe slower than Si in TMAH, but with a barrier 40 kJ/mol (46%) too high. That of Ge in H₂O₂ is 57 (83%) too high, which wrongly makes it slower than Si there, though it really etches far faster. In our own tests, three new searches in place of the one, with an earlier and less thorough way of following them up, moved 102 barriers by 4 kJ/mol (6%) on average, 13 of them by over 10, and by at most 26. Converging and vibrating the structures again in a triple-zeta basis on every atom moved 21 smaller cases' barriers by 1.2 kJ/mol (1.4%) on average, and by at most 4. The forces leave out the grid's response. Adding it, on a finer grid, moved 34 structures' free energies by 0.3 kJ/mol on average (0.4% of a typical barrier), and by at most 3.", "separate_reactants": {"about": "The zero of every level is the cluster alone at 1 mol/L, and the etchant together with its waters at 1 mol/L, each in the continuum.", "cluster": {"centre": "Si2", "centre's_charge": 0.28, "centre's_neighbours": [{"atoms": "Si2–Ge3", "group": "GeH₃, which leaves", "length_ang": 2.39, "bond_order": 1.0, "charge": 0.23}, {"atoms": "Si2–Ge1", "group": "GeH₃", "length_ang": 2.391, "bond_order": 1.0, "charge": 0.23, "angle_from_the_leaving_atom": 111}, {"atoms": "Si2–H7", "group": "H", "length_ang": 1.488, "bond_order": 0.96, "charge": -0.12, "angle_from_the_leaving_atom": 110}, {"atoms": "Si2–H8", "group": "H", "length_ang": 1.488, "bond_order": 0.96, "charge": -0.12, "angle_from_the_leaving_atom": 109}], "highest_filled_eV": -9.557, "lowest_empty_eV": 1.316}, "etchant_with_its_waters": {"molecules": "HF₂⁻ + 6 H₂O", "highest_filled_eV": -11.17}}, "mechanism": "associative: the centre takes a new group, and the bond breaks afterwards", "lowest_path_found": [{"point": "the reactants' complex", "molecules": "Ge₂SiH₈ + HF₂⁻ + 6 H₂O", "free_energy_at_25_C_kJ_per_mol": {"ωB97M-V": 28.4, "PBE0-D3(BJ)": 28.3, "r²SCAN-D4": 32.0, "LC-ωPBE-D3(BJ)": 24.9, "ωB97M-V in C-PCM": 42.2}, "energy_without_thermal_terms_by_ωB97M-V_kJ_per_mol": -11.0, "centre": "Si2", "centre's_charge": 0.28, "centre's_neighbours": [{"atoms": "Si2–Ge3", "group": "GeH₃, which leaves", "length_ang": 2.389, "bond_order": 1.0, "charge": 0.23}, {"atoms": "Si2–Ge1", "group": "GeH₃", "length_ang": 2.389, "bond_order": 1.0, "charge": 0.23, "angle_from_the_leaving_atom": 110}, {"atoms": "Si2–H15", "group": "H", "length_ang": 1.483, "bond_order": 0.96, "charge": -0.12, "angle_from_the_leaving_atom": 110}, {"atoms": "Si2–H16", "group": "H", "length_ang": 1.488, "bond_order": 0.96, "charge": -0.11, "angle_from_the_leaving_atom": 109}]}, {"point": "saddle 1", "what": "Between the two ends of its descents, Si2–F5 forms.", "unstable_mode_per_cm": "117i", "that_mode_mostly_changes": ["Si2–F5"], "free_energy_at_25_C_kJ_per_mol": {"ωB97M-V": 64.7, "PBE0-D3(BJ)": 65.2, "r²SCAN-D4": 66.5, "LC-ωPBE-D3(BJ)": 64.1, "ωB97M-V in C-PCM": 69.3}, "energy_without_thermal_terms_by_ωB97M-V_kJ_per_mol": 18.6, "centre": "Si2", "centre's_charge": 0.46, "centre's_neighbours": [{"atoms": "Si2–Ge3", "group": "GeH₃, which leaves", "length_ang": 2.387, "bond_order": 0.98, "charge": 0.2}, {"atoms": "Si2–Ge1", "group": "GeH₃", "length_ang": 2.463, "bond_order": 0.86, "charge": 0.08, "angle_from_the_leaving_atom": 96}, {"atoms": "Si2–F5", "group": "F", "length_ang": 2.158, "bond_order": 0.17, "charge": -0.68, "hydrogen_bonds_accepted": 2, "angle_from_the_leaving_atom": 86}, {"atoms": "Si2–H15", "group": "H", "length_ang": 1.48, "bond_order": 0.93, "charge": -0.15, "angle_from_the_leaving_atom": 119}, {"atoms": "Si2–H16", "group": "H", "length_ang": 1.483, "bond_order": 0.93, "charge": -0.14, "angle_from_the_leaving_atom": 119}], "other_imaginary_modes_counted_as_real_per_cm": ["73i"]}, {"point": "intermediate 1", "what": "an adduct", "molecules": "Ge₂SiH₈F⁻ + HF + 6 H₂O", "free_energy_at_25_C_kJ_per_mol": {"ωB97M-V": 61.9, "PBE0-D3(BJ)": 60.2, "r²SCAN-D4": 61.0, "LC-ωPBE-D3(BJ)": 65.2, "ωB97M-V in C-PCM": 57.3}, "energy_without_thermal_terms_by_ωB97M-V_kJ_per_mol": 15.1, "centre": "Si2", "centre's_charge": 0.54, "centre's_neighbours": [{"atoms": "Si2–Ge3", "group": "GeH₃, which leaves", "length_ang": 2.495, "bond_order": 0.82, "charge": 0.05}, {"atoms": "Si2–Ge1", "group": "GeH₃", "length_ang": 2.394, "bond_order": 0.96, "charge": 0.18, "angle_from_the_leaving_atom": 95}, {"atoms": "Si2–F4", "group": "F", "length_ang": 1.975, "bond_order": 0.24, "charge": -0.65, "hydrogen_bonds_accepted": 2, "angle_from_the_leaving_atom": 177}, {"atoms": "Si2–H15", "group": "H", "length_ang": 1.487, "bond_order": 0.92, "charge": -0.16, "angle_from_the_leaving_atom": 94}, {"atoms": "Si2–H16", "group": "H", "length_ang": 1.486, "bond_order": 0.92, "charge": -0.16, "angle_from_the_leaving_atom": 94}]}, {"point": "held point 1", "what": "No lower saddle was found for this part, in which Si2–Ge3 breaks. In its place this is the structure relaxed with Si2–Ge3 held apart, from which DFT falls to the bonded side when it's let go.", "force_left_on_that_bond_eV_per_ang": 0.13, "free_energy_at_25_C_kJ_per_mol": {"ωB97M-V": 84.2, "PBE0-D3(BJ)": 91.0, "r²SCAN-D4": 87.6, "LC-ωPBE-D3(BJ)": 102.0, "ωB97M-V in C-PCM": 92.0}, "energy_without_thermal_terms_by_ωB97M-V_kJ_per_mol": 36.2, "centre": "Si2", "centre's_charge": 0.9, "centre's_neighbours": [{"atoms": "Si2–Ge3", "group": "GeH₃, which leaves", "length_ang": 3.906, "bond_order": 0.07, "charge": -0.4}, {"atoms": "Si2–Ge1", "group": "GeH₃", "length_ang": 2.39, "bond_order": 0.97, "charge": 0.19, "angle_from_the_leaving_atom": 78}, {"atoms": "Si2–F4", "group": "F", "length_ang": 1.654, "bond_order": 0.58, "charge": -0.59, "hydrogen_bonds_accepted": 1, "angle_from_the_leaving_atom": 173}, {"atoms": "Si2–H15", "group": "H", "length_ang": 1.47, "bond_order": 0.92, "charge": -0.16, "angle_from_the_leaving_atom": 68}, {"atoms": "Si2–H16", "group": "H", "length_ang": 1.479, "bond_order": 0.92, "charge": -0.15, "angle_from_the_leaving_atom": 77}]}, {"point": "intermediate 2", "what": "an intermediate with the bond broken and a new group on the centre", "molecules": "GeSiH₅F + GeH₃⁻ + HF + 6 H₂O", "free_energy_at_25_C_kJ_per_mol": {"ωB97M-V": 79.8, "PBE0-D3(BJ)": 90.5, "r²SCAN-D4": 89.4, "LC-ωPBE-D3(BJ)": 99.6, "ωB97M-V in C-PCM": 75.1}, "energy_without_thermal_terms_by_ωB97M-V_kJ_per_mol": 33.9, "centre": "Si2", "centre's_charge": 0.93, "centre's_neighbours": [{"atoms": "Si2–Ge3", "group": "GeH₃, which leaves", "length_ang": 4.04, "bond_order": 0, "charge": -0.39}, {"atoms": "Si2–Ge1", "group": "GeH₃", "length_ang": 2.387, "bond_order": 0.97, "charge": 0.19, "angle_from_the_leaving_atom": 80}, {"atoms": "Si2–F4", "group": "F", "length_ang": 1.661, "bond_order": 0.56, "charge": -0.62, "hydrogen_bonds_accepted": 0, "angle_from_the_leaving_atom": 92}, {"atoms": "Si2–H15", "group": "H", "length_ang": 1.471, "bond_order": 0.91, "charge": -0.16, "angle_from_the_leaving_atom": 43}, {"atoms": "Si2–H16", "group": "H", "length_ang": 1.479, "bond_order": 0.92, "charge": -0.16, "angle_from_the_leaving_atom": 155}]}, {"point": "held point 2", "what": "No lower saddle was found for this part, in which Si2–F5 forms and H29 moves from F5 to O10. In its place this is the structure relaxed with Si2–F5 held apart, from which DFT falls to the bonded side when it's let go.", "force_left_on_that_bond_eV_per_ang": 0.08, "free_energy_at_25_C_kJ_per_mol": {"ωB97M-V": 86.7, "PBE0-D3(BJ)": 93.5, "r²SCAN-D4": 90.2, "LC-ωPBE-D3(BJ)": 106.0, "ωB97M-V in C-PCM": 87.1}, "energy_without_thermal_terms_by_ωB97M-V_kJ_per_mol": 50.4, "centre": "Si2", "centre's_charge": 0.95, "centre's_neighbours": [{"atoms": "Si2–Ge3", "group": "GeH₃, which leaves", "length_ang": 7.355, "bond_order": 0, "charge": -0.41}, {"atoms": "Si2–Ge1", "group": "GeH₃", "length_ang": 2.388, "bond_order": 0.97, "charge": 0.2, "angle_from_the_leaving_atom": 110}, {"atoms": "Si2–F4", "group": "F", "length_ang": 1.645, "bond_order": 0.59, "charge": -0.6, "hydrogen_bonds_accepted": 0, "angle_from_the_leaving_atom": 140}, {"atoms": "Si2–F5", "group": "FH", "length_ang": 3.277, "bond_order": 0, "charge": -0.59, "hydrogen_bonds_accepted": 1, "angle_from_the_leaving_atom": 33}, {"atoms": "Si2–H15", "group": "H", "length_ang": 1.481, "bond_order": 0.92, "charge": -0.16, "angle_from_the_leaving_atom": 73}, {"atoms": "Si2–H16", "group": "H", "length_ang": 1.478, "bond_order": 0.92, "charge": -0.16, "angle_from_the_leaving_atom": 45}], "other_imaginary_modes_counted_as_real_per_cm": ["16i"]}, {"point": "intermediate 3", "what": "an intermediate with the bond broken and a new group on the centre", "molecules": "GeSiH₅F₂⁻ + GeH₃⁻ + H₃O⁺ + 5 H₂O", "free_energy_at_25_C_kJ_per_mol": {"ωB97M-V": 80.2, "PBE0-D3(BJ)": 88.6, "r²SCAN-D4": 84.0, "LC-ωPBE-D3(BJ)": 101.6, "ωB97M-V in C-PCM": 82.3}, "energy_without_thermal_terms_by_ωB97M-V_kJ_per_mol": 31.3, "centre": "Si2", "centre's_charge": 0.98, "centre's_neighbours": [{"atoms": "Si2–Ge3", "group": "GeH₃, which leaves", "length_ang": 6.711, "bond_order": 0, "charge": -0.4}, {"atoms": "Si2–Ge1", "group": "GeH₃", "length_ang": 2.396, "bond_order": 0.95, "charge": 0.16, "angle_from_the_leaving_atom": 103}, {"atoms": "Si2–F4", "group": "F", "length_ang": 1.739, "bond_order": 0.45, "charge": -0.68, "hydrogen_bonds_accepted": 0, "angle_from_the_leaving_atom": 165}, {"atoms": "Si2–F5", "group": "F", "length_ang": 1.922, "bond_order": 0.32, "charge": -0.62, "hydrogen_bonds_accepted": 2, "angle_from_the_leaving_atom": 14}, {"atoms": "Si2–H15", "group": "H", "length_ang": 1.483, "bond_order": 0.91, "charge": -0.19, "angle_from_the_leaving_atom": 77}, {"atoms": "Si2–H16", "group": "H", "length_ang": 1.484, "bond_order": 0.9, "charge": -0.2, "angle_from_the_leaving_atom": 81}]}, {"point": "saddle 2", "what": "Between the two ends of its descents, H32 moves from O7 to Ge3.", "unstable_mode_per_cm": "882i", "that_mode_mostly_changes": ["O7–H32", "Ge3–H32"], "free_energy_at_25_C_kJ_per_mol": {"ωB97M-V": 65.7, "PBE0-D3(BJ)": 75.2, "r²SCAN-D4": 64.8, "LC-ωPBE-D3(BJ)": 82.2, "ωB97M-V in C-PCM": 69.8}, "energy_without_thermal_terms_by_ωB97M-V_kJ_per_mol": 27.3, "note": "By ωB97M-V, with the thermal terms, it lies under a neighbouring minimum, and so is no barrier from that side.", "centre": "Si2", "centre's_charge": 0.98, "centre's_neighbours": [{"atoms": "Si2–Ge3", "group": "GeH₃, which leaves", "length_ang": 6.728, "bond_order": 0, "charge": -0.17}, {"atoms": "Si2–Ge1", "group": "GeH₃", "length_ang": 2.396, "bond_order": 0.95, "charge": 0.15, "angle_from_the_leaving_atom": 90}, {"atoms": "Si2–F4", "group": "F", "length_ang": 1.73, "bond_order": 0.46, "charge": -0.67, "hydrogen_bonds_accepted": 0, "angle_from_the_leaving_atom": 171}, {"atoms": "Si2–F5", "group": "F", "length_ang": 1.938, "bond_order": 0.31, "charge": -0.61, "hydrogen_bonds_accepted": 3, "angle_from_the_leaving_atom": 8}, {"atoms": "Si2–H15", "group": "H", "length_ang": 1.483, "bond_order": 0.91, "charge": -0.19, "angle_from_the_leaving_atom": 90}, {"atoms": "Si2–H16", "group": "H", "length_ang": 1.483, "bond_order": 0.91, "charge": -0.19, "angle_from_the_leaving_atom": 77}], "other_changing_bonds": [{"atoms": "Ge3–H32", "length_ang": 1.918, "bond_order": 0.47}, {"atoms": "O7–H32", "length_ang": 1.186, "bond_order": 0.45}], "other_imaginary_modes_counted_as_real_per_cm": ["9i"]}, {"point": "the products' complex", "molecules": "GeSiH₅F₂⁻ + GeH₄ + 6 H₂O", "free_energy_at_25_C_kJ_per_mol": {"ωB97M-V": -46.1, "PBE0-D3(BJ)": -19.9, "r²SCAN-D4": -27.4, "LC-ωPBE-D3(BJ)": -35.4, "ωB97M-V in C-PCM": -41.4}, "energy_without_thermal_terms_by_ωB97M-V_kJ_per_mol": -92.9, "centre": "Si2", "centre's_charge": 1.0, "centre's_neighbours": [{"atoms": "Si2–Ge3", "group": "GeH₄, which leaves", "length_ang": 4.375, "bond_order": 0, "charge": 0.38}, {"atoms": "Si2–Ge1", "group": "GeH₃", "length_ang": 2.4, "bond_order": 0.93, "charge": 0.14}, {"atoms": "Si2–F4", "group": "F", "length_ang": 1.749, "bond_order": 0.44, "charge": -0.68, "hydrogen_bonds_accepted": 0}, {"atoms": "Si2–F5", "group": "F", "length_ang": 1.861, "bond_order": 0.35, "charge": -0.63, "hydrogen_bonds_accepted": 2}, {"atoms": "Si2–H15", "group": "H", "length_ang": 1.484, "bond_order": 0.9, "charge": -0.2}, {"atoms": "Si2–H16", "group": "H", "length_ang": 1.486, "bond_order": 0.9, "charge": -0.2}]}], "barrier": {"at_25_C_kJ_per_mol": {"ωB97M-V": 86.7, "PBE0-D3(BJ)": 93.5, "r²SCAN-D4": 90.2, "LC-ωPBE-D3(BJ)": 106.0, "ωB97M-V in C-PCM": 92.0}, "range_over_the_methods_kJ_per_mol": 19.3, "that_range_as_percent_of_ωB97M-V's_barrier": 22, "by_ωB97M-V_it_runs": "from the separate reactants to held point 2", "its_parts_by_ωB97M-V_kJ_per_mol": {"energy_in_a_vacuum": 62.2, "the_continuum": -11.8, "zero_point_energy": -6.7, "thermal_enthalpy": 5.9, "minus_T_times_entropy": 37.1}, "the_same_rise_by_the_structures'_B3LYP-D4_kJ_per_mol": 101.4}, "rates": [{"celsius": 25, "barrier_by_ωB97M-V_kJ_per_mol": 86.7, "log10_of_the_rate_per_second_with_1_mol_per_L_of_etchant": {"ωB97M-V": -2.4, "PBE0-D3(BJ)": -3.6, "r²SCAN-D4": -3.0, "LC-ωPBE-D3(BJ)": -5.8, "ωB97M-V in C-PCM": -3.3}, "log10_of_the_dilute_rate_constant_from_the_separate_reactants_by_ωB97M-V_L_per_mol_s": -2.4}, {"celsius": 80, "barrier_by_ωB97M-V_kJ_per_mol": 95.0, "log10_of_the_rate_per_second_with_1_mol_per_L_of_etchant": {"ωB97M-V": -1.2, "PBE0-D3(BJ)": -2.2, "r²SCAN-D4": -1.7, "LC-ωPBE-D3(BJ)": -4.0, "ωB97M-V in C-PCM": -2.1}}], "net_reaction": {"about": "That bond's reaction with the neutral reagent, between separate molecules in the continuum with no explicit water, each at 1 mol/L but for water, which is pure. Against eight measured equilibria, ωB97M-V's net reactions are 28 kJ/mol (109%) too favourable for the four in which HF replaces a borate's OH, and 6 (47%) off on average for the rest. Against the NBS tables (Wagman et al., J. Phys. Chem. Ref. Data 11, Suppl. 2, 1982), ωB97M-V in SMD hydrates a lone HF 14 kJ/mol (43%) too weakly, and a water 4 kJ/mol (16%) too strongly, which by itself makes the side with HF too high.", "smiles": "F + [GeH3][SiH2][GeH3] >> F[SiH2][GeH3] + [GeH4]", "free_energy_at_25_C_kJ_per_mol": {"ωB97M-V": -91.7, "PBE0-D3(BJ)": -72.5, "r²SCAN-D4": -87.4, "LC-ωPBE-D3(BJ)": -81.4, "CCSD(T)": -86.2, "ωB97M-V in C-PCM": -91.9}, "energy_without_thermal_terms_by_ωB97M-V_kJ_per_mol": -83.6}, "other_saddles_or_held_points": {"about": "These are the structures' own B3LYP-D4 energies, with no thermal terms, above the reactants' complex. None is on the paths above.", "list": [{"between": ["the reactants' complex", "intermediate 2"], "is_a_saddle": true, "energy_kJ_per_mol": 85.2, "changing_bonds_ang": ["Si–Ge 2.97"]}]}, "starts_in_the_search": 9003, "doubts": ["Some of these results are doubtful; see the notes after them."], "series": ["Si–GeH₃, with H or GeH₃ on the centre, in which what changes is the number of GeH₃ groups on the centre", "Si(GeH₃)–GeH₃, with H or OH on the centre, in which what changes is the number of OH groups on the centre", "Si(GeH₃)–GeH₃, with H or F on the centre, in which what changes is the number of F groups on the centre", "MH₂ with two M′H₃ groups, one of which leaves, in which what changes is the elements M and M′", "SiH₂(GeH₃)–GeH₃ with each etchant"], "structures_ang": {"the separate cluster": ["Ge -1.961 -0.333 0.190", "Si 0.163 0.576 0.803", "Ge 1.845 -0.081 -0.761", "H -2.370 0.162 -1.212", "H -1.897 -1.874 0.157", "H -3.062 0.081 1.189", "H 0.534 0.108 2.167", "H 0.075 2.062 0.844", "H 1.973 -1.617 -0.805", "H 3.225 0.506 -0.394", "H 1.476 0.410 -2.177"], "the reactants' complex": ["Ge 2.898 -0.957 -2.094", "Si 2.449 0.704 -0.436", "Ge 2.918 -0.161 1.741", "F -0.907 -0.842 -2.101", "F -1.834 1.190 -1.605", "O -1.757 -0.680 2.047", "O -0.289 -2.144 0.204", "O -0.491 1.742 2.508", "O -3.392 -2.115 -1.513", "O -1.013 3.038 0.149", "O -3.643 0.120 0.195", "H 4.411 -1.256 -2.155", "H 2.444 -0.497 -3.496", "H 2.167 -2.271 -1.755", "H 1.027 1.117 -0.515", "H 3.292 1.905 -0.685", "H 4.429 -0.430 1.902", "H 2.493 0.827 2.850", "H 2.170 -1.489 1.972", "H -1.335 0.162 -1.863", "H -1.262 0.153 2.229", "H -1.183 -1.195 1.432", "H -0.410 -1.672 -0.649", "H 0.666 -2.147 0.366", "H 0.468 1.631 2.589", "H -0.625 2.224 1.654", "H -2.519 -1.838 -1.849", "H -3.606 -1.402 -0.870", "H -1.257 2.359 -0.524", "H -0.216 3.463 -0.202", "H -3.013 -0.155 0.906", "H -3.080 0.615 -0.435"], "saddle 1": ["Ge 2.534 -1.039 -1.811", "Si 1.838 0.302 0.134", "Ge 1.726 2.387 -1.022", "F -1.446 -3.097 0.902", "F 1.210 1.401 1.882", "O -0.083 -0.205 3.443", "O -0.763 -2.745 -1.679", "O -2.487 0.758 0.010", "O -1.319 -0.125 -2.251", "O -2.092 -1.077 1.933", "O -1.053 2.750 1.405", "H 2.333 -2.582 -1.652", "H 1.775 -0.712 -3.132", "H 4.037 -0.900 -2.204", "H 0.580 -0.426 0.415", "H 3.008 0.015 0.998", "H 1.737 3.653 -0.138", "H 2.914 2.506 -2.009", "H 0.443 2.432 -1.886", "H -1.576 2.098 0.894", "H -0.397 0.315 4.198", "H 0.442 0.433 2.880", "H 0.186 -2.938 -1.744", "H -0.985 -2.889 -0.730", "H -2.065 0.458 -0.842", "H -3.416 0.934 -0.202", "H -1.049 -1.060 -2.065", "H -0.495 0.352 -2.431", "H -1.735 -2.159 1.381", "H -1.346 -0.729 2.507", "H -0.203 2.283 1.588", "H -2.252 -0.393 1.226"], "intermediate 1": ["Ge 1.940 0.628 -1.892", "Si 2.380 1.401 0.331", "Ge 4.790 1.882 -0.100", "F 0.489 1.027 0.766", "F -3.926 -2.153 -0.434", "O -2.876 -1.484 2.025", "O -0.084 -2.536 -0.989", "O -3.480 1.169 1.759", "O -2.228 -1.051 -1.665", "O -1.859 1.310 -0.488", "O -0.140 -1.409 1.500", "H 2.772 1.410 -2.938", "H 2.377 -0.854 -2.026", "H 0.463 0.697 -2.342", "H 2.672 0.411 1.401", "H 2.063 2.803 0.707", "H 5.618 2.317 1.156", "H 5.079 3.031 -1.120", "H 5.636 0.696 -0.671", "H -4.431 1.238 1.585", "H -1.904 -1.486 1.867", "H -3.268 -1.816 1.190", "H 0.737 -2.266 -1.429", "H -3.316 0.203 1.915", "H -3.166 -1.650 -1.006", "H -0.005 -2.195 -0.064", "H -1.398 -1.574 -1.493", "H -2.079 -0.153 -1.238", "H -0.966 1.265 -0.072", "H -2.482 1.324 0.278", "H 0.134 -0.478 1.288", "H 0.460 -1.710 2.198"], "held point 1": ["Ge -0.355 3.239 0.336", "Si 1.187 1.414 0.300", "Ge -0.631 1.017 -3.134", "F 1.930 1.395 1.777", "F 0.818 -2.612 1.532", "O 0.316 -0.667 3.221", "O 1.149 -1.752 -2.114", "O -2.021 0.381 2.259", "O -0.617 -2.573 -0.405", "O 2.860 -1.718 0.067", "O -2.382 -0.704 -0.203", "H 0.338 4.560 -0.054", "H -1.540 2.999 -0.614", "H -0.908 3.388 1.771", "H 0.529 0.105 0.181", "H 2.285 1.568 -0.679", "H -1.150 0.473 -4.550", "H -0.808 2.560 -3.514", "H -2.077 0.911 -2.436", "H -1.943 1.346 2.304", "H 1.009 -0.007 3.063", "H 0.526 -1.409 2.593", "H 0.849 -0.842 -2.361", "H -1.166 0.034 2.625", "H 0.026 -2.272 -1.142", "H 1.861 -1.635 -1.438", "H -1.318 -1.831 -0.310", "H -0.023 -2.598 0.482", "H 3.537 -2.410 0.026", "H 2.163 -2.075 0.673", "H -2.205 -0.056 -0.912", "H -2.240 -0.225 0.656"], "intermediate 2": ["Ge 2.786 0.651 -2.265", "Si 0.775 1.641 -1.446", "Ge 2.441 0.451 2.037", "F 1.159 3.232 -1.166", "F -3.433 -2.196 0.006", "O -1.442 -2.018 1.912", "O -0.030 -0.845 -1.766", "O -1.347 0.682 2.420", "O -2.654 -0.394 -1.330", "O -2.639 1.748 0.284", "O 0.925 -2.083 0.449", "H 3.945 1.672 -2.265", "H 3.214 -0.562 -1.419", "H 2.583 0.168 -3.718", "H 0.301 1.177 -0.132", "H -0.304 1.746 -2.452", "H 3.474 0.691 3.239", "H 1.330 1.443 2.647", "H 3.074 1.574 1.087", "H -0.399 0.910 2.443", "H -0.614 -2.143 1.395", "H -2.166 -2.142 1.263", "H 0.216 -1.309 -2.581", "H -1.370 -0.295 2.258", "H -3.094 -1.389 -0.601", "H 0.357 -1.373 -1.020", "H -1.695 -0.570 -1.530", "H -2.666 0.426 -0.759", "H -2.164 1.404 1.087", "H -3.525 1.987 0.594", "H 1.476 -1.409 0.947", "H 1.484 -2.873 0.380"], "held point 2": ["Ge -2.300 2.255 -2.270", "Si -1.771 0.016 -2.912", "Ge 0.897 -3.669 2.866", "F -1.728 -0.014 -4.557", "F -1.860 -0.488 0.325", "O 0.054 3.199 0.683", "O 1.654 -0.320 2.241", "O 1.512 2.170 -1.364", "O 2.107 -0.367 -0.527", "O -0.702 0.907 1.842", "O 0.167 -2.234 -0.240", "H -1.143 3.199 -2.653", "H -3.569 2.712 -3.018", "H -2.552 2.355 -0.758", "H -2.803 -0.973 -2.528", "H -0.430 -0.428 -2.478", "H 1.690 -5.021 2.550", "H 1.421 -3.559 4.373", "H -0.471 -4.399 3.253", "H -0.449 1.779 1.421", "H 0.605 2.868 -0.075", "H 1.691 1.224 -1.138", "H 0.672 3.676 1.257", "H 1.429 -1.272 2.376", "H 0.963 2.148 -2.162", "H 0.411 -2.585 0.649", "H 1.412 -1.080 -0.532", "H 2.899 -0.766 -0.918", "H -1.337 0.171 1.005", "H 0.166 0.451 2.043", "H -0.615 -1.665 -0.067", "H 1.981 -0.290 1.314"], "intermediate 3": ["Ge -3.040 1.980 -1.418", "Si -1.836 0.121 -2.331", "Ge 0.380 -3.131 3.107", "F -2.244 0.584 -3.956", "F -1.359 -0.441 -0.556", "O 0.426 3.059 0.003", "O 1.472 -0.015 2.370", "O 2.053 1.631 -1.597", "O 2.626 -0.571 -0.058", "O -0.526 1.087 1.312", "O 0.615 -2.300 -0.539", "H -2.426 3.321 -1.887", "H -4.500 1.983 -1.937", "H -3.115 2.034 0.124", "H -2.485 -1.207 -2.450", "H -0.376 0.226 -2.578", "H 1.094 -4.374 3.819", "H -1.095 -3.559 3.560", "H 0.269 -3.887 1.687", "H 0.292 0.615 1.775", "H 1.065 2.591 -0.603", "H 2.291 0.826 -1.073", "H 0.966 3.654 0.545", "H 1.180 -0.910 2.705", "H 1.482 1.299 -2.308", "H 0.501 -2.844 0.265", "H 1.949 -1.269 -0.276", "H 3.492 -0.993 -0.168", "H -0.158 1.918 0.823", "H -0.874 0.472 0.594", "H -0.146 -1.678 -0.530", "H 2.026 -0.219 1.575"], "saddle 2": ["Ge -3.264 0.871 -1.970", "Si -2.188 -1.246 -2.291", "Ge 2.991 0.888 1.435", "F -3.337 -1.847 -3.436", "F -0.878 -0.614 -1.010", "O -0.209 2.899 0.727", "O 0.647 -0.551 2.866", "O 0.719 1.551 -1.497", "O 0.929 -2.985 1.873", "O -1.307 0.463 1.461", "O 1.428 -1.958 -0.595", "H -4.445 1.117 -2.941", "H -3.836 1.005 -0.538", "H -2.283 2.053 -2.150", "H -2.426 -2.345 -1.325", "H -1.045 -1.356 -3.229", "H 2.957 2.458 1.258", "H 4.519 0.713 1.794", "H 3.078 0.495 -0.105", "H -0.148 -0.177 2.350", "H 0.159 2.500 -0.100", "H 1.598 1.244 -1.214", "H 0.570 3.042 1.287", "H 0.748 -1.508 2.561", "H 0.142 0.764 -1.392", "H 2.066 -1.240 -0.445", "H 1.714 -3.448 2.202", "H 1.160 -2.694 0.951", "H -0.979 1.377 1.275", "H -1.238 0.013 0.590", "H 0.580 -1.493 -0.776", "H 1.576 0.007 2.383"], "the products' complex": ["Ge -0.161 1.095 -2.128", "Si -2.408 0.298 -1.850", "Ge 0.459 -2.928 -2.568", "F -2.739 0.325 -3.568", "F -2.084 0.262 -0.018", "O 1.247 2.849 1.116", "O -0.261 0.335 3.544", "O 2.284 0.614 2.349", "O 1.853 -1.582 0.819", "O -1.377 2.191 1.776", "O -0.778 -1.550 1.532", "H -0.025 2.570 -1.662", "H 0.869 0.303 -1.289", "H 0.347 1.068 -3.592", "H -2.698 -1.154 -1.758", "H -3.494 1.274 -1.569", "H -0.220 -2.000 -3.589", "H 1.869 -2.398 -2.255", "H 0.568 -4.347 -3.158", "H -0.723 1.030 3.018", "H 1.312 2.720 0.156", "H 2.236 -0.188 1.763", "H 1.693 2.061 1.510", "H 0.680 0.442 3.286", "H 3.171 0.612 2.738", "H -0.644 -0.976 2.323", "H 0.877 -1.622 1.000", "H 1.921 -1.406 -0.132", "H -0.480 2.485 1.491", "H -1.659 1.552 1.087", "H -1.261 -0.967 0.906", "H -0.374 -2.970 -1.278"]}, "notes_on_the_results": {"doubts": ["The highest point of the climb is held point 2, and no saddle, so the barrier is only a rough one."]}, "run_times": ["search by a learned potential (OrbMol-v2) plus a model of solvation (32 atoms): 784 s on 32 vCPUs (Intel Xeon).", "convergence of saddles, with the descents to their ends, by B3LYP-D4 in C-PCM water, in PySCF, 9 runs (32 atoms): 400 to 2,186 s each on 16 vCPUs (AMD EPYC, Intel Xeon).", "relaxation of the lowest candidates by B3LYP-D4 in C-PCM water, in PySCF, 7 runs (32 atoms): 78 to 1,015 s each on 16 vCPUs (AMD EPYC, Intel Xeon).", "vibrations by B3LYP-D4 in C-PCM water, in PySCF, 10 runs (32 atoms): 741 to 1,356 s each on 32 vCPUs (AMD EPYC, Intel Xeon).", "def2-TZVPD single points in PySCF, in four functionals in SMD water, and in ωB97M-V also in C-PCM and a vacuum, 11 runs (32 atoms): 556 to 951 s each on 8 vCPUs (AMD EPYC, Intel Xeon).", "search by a learned potential (OrbMol-v2) plus a model of solvation, 2 runs (11 to 21 atoms): 15 to 1,103 s each on 16 vCPUs (AMD EPYC, Intel Xeon).", "relaxation of the lowest candidates by B3LYP-D4 in C-PCM water, in PySCF, 5 runs (2 to 21 atoms): 12 to 281 s each on 4 vCPUs (AMD EPYC).", "vibrations by B3LYP-D4 in C-PCM water, in PySCF, 4 runs (2 to 11 atoms): 7 to 201 s each on 4 vCPUs (AMD EPYC).", "vibrations by B3LYP-D4 in C-PCM water, in PySCF (21 atoms): 340 s on 16 vCPUs (AMD EPYC).", "search by a learned potential (OrbMol-v2) plus a model of solvation, 3 runs (2 to 8 atoms): 11 to 27 s each on 4 vCPUs (AMD EPYC).", "def2-TZVPD single points in PySCF, in four functionals in SMD water, and in ωB97M-V also in C-PCM and a vacuum, 5 runs (2 to 21 atoms): 11 to 374 s each on 4 vCPUs (AMD EPYC, Intel Xeon)."]}